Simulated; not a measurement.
{"formula": "SrAgAu", "space_group": "P-6m2", "property": "orbital make-up of the electronic states", "method": {"name": "r²SCAN, with Löwdin's projections of the states", "program": "our DFT code", "known_error": "In our tests on 61 crystals, our DFT code and VASP agreed within 0.05 eV on a centre and 1 point on a share nine times in ten, but another choice of orbitals often changes a share by 10 to 60% of itself, and typically moves a centre by 0.1 eV, or by 0.3 for an early metal's d and 0.7 for a metal's p."}, "notes": ["Our DFT code projects the states on free atoms' orbitals, made orthogonal by Löwdin's method, and our own script averages over energy, so counts and shares are approximate.", "A shell's centre is the mean energy of the middle 80% of its filled states, over all its element's atoms, and its marks are the means around their 10% and 90% points. Its count includes its share of the bonds, so a formally empty shell has one too.", "Energies are from the Fermi level, and states are counted down to −12 eV. A shell may have gaps between its marks, so its centre is a mean and needn't be a level. Weight in a distant band can pull a mark far out, and the centre too.", "Densities of states are of both spins, and are converged to about 5%, except beside narrow peaks and in dips. Those at the Fermi level are averaged over about 0.1 eV, so beside a steep edge they take in its tail.", "The empty d shell of Sr is projected on for the shares, and not for the counts.", "The d shell of Sr is wide enough to take in part of the neighbours' states, so its weight at the Fermi level can be too high.", "These states are calculated without spin–orbit coupling, which would split Au 5d."], "caution": "Some of these results are doubtful; see the notes after them.", "structure": {"cell": {"a": 4.75, "c": 3.974}, "sites": [["Sr", "1a", 0, 0, 0], ["Ag", "1d", "1/3", "2/3", 0.5], ["Au", "1f", "2/3", "1/3", 0.5]], "relaxed_in": "r²SCAN", "starting_structure": "a calculated one from the Alexandria database"}, "values": {"filled_shells": {"Ag 4d": {"electrons_per_atom": 9.9, "centre_eV": -4.95, "lower_mark_eV": -5.9, "upper_mark_eV": -3.7}, "Au 5d": {"electrons_per_atom": 9.9, "centre_eV": -4.48, "lower_mark_eV": -5.7, "upper_mark_eV": -3.6}}, "states_at_the_fermi_level_per_eV_per_atom": 0.32, "mean_states_per_eV_per_atom_in_ranges_from_the_fermi_level": {"−1.5 to 0 eV": 0.27, "−0.3 to 0 eV": 0.26, "0 to 0.3 eV": 0.36, "0 to 1.5 eV": 0.57}, "shares_at_the_fermi_level_percent": {"Sr 4d": 38, "Au 5d": 4, "Ag 4d": 3, "the rest": 56}, "states_at_the_fermi_level_per_eV_per_atom_of_its_element": {"Sr 4d": 0.36, "Ag 4d": 0.027, "Au 5d": 0.037}}, "ground_state": {"method": "r²SCAN", "program": "our DFT code", "energy_above_hull_meV_per_atom": 17, "magnetic_order": "none"}, "notes_on_the_results": {"notes": ["Within 1.5 eV of the Fermi level the density of states, per eV and atom and averaged over about 0.1 eV, is highest (0.70) at +1.40 eV. Within 1.5 eV of the Fermi level it is lowest (0.23) at −0.30 eV.", "The rest of the states lies in shells that aren't named, such as most elements' outer s, or in no orbital, as between the atoms. At the Fermi level it is so large that the named shells are a poor description. Most metals' empty p shells aren't projected on, so their neighbours' counts and shares take in part of that weight.", "The remaining notes are on the crystal's structure and ground state.", "The crystal lies 17 meV per atom above another structure of this formula, one built by analogy with a form of SrAuIn, in space group Pnma."]}, "run_times": {"this_property": ["Our DFT code, r²SCAN single point with density of states, 2 runs (3 atoms, 9×9×9 k-mesh, 4,352-point k-mesh for the density of states): 21 to 46 s each on 4 vCPUs.", "Of these, the runs added for the analysis of the shells (methods run: r²SCAN) used 84 vCPU-seconds.", "Of these, the runs added for the analysis of the Fermi level (methods run: r²SCAN) used 3.1 vCPU-minutes.", "A calculation may also rest on runs that weren't added for it."]}}